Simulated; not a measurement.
{"formula": "Ta2RhAu", "space_group": "P4/mmm", "property": "Bader charges", "method": {"name": "r²SCAN, with Bader's analysis of the density", "program": "our DFT code", "known_error": "In our tests on over 100 crystals, our DFT code's and VASP's mean charges of an element differed by 0.01 e in the median, and by about 0.3 e at most, in perchlorates, where our DFT code's match a calculation with all the electrons."}, "notes": ["A Bader charge is not an oxidation state: in a salt it's usually smaller, and in an alloy it also counts how the atoms share the space.", "Our own script averages the atoms' charges, and gives any maximum of the density on a bond between two like atoms of a non-metal or metalloid to those atoms.", "Electrons between the atoms, as in an electride, count as an atom's unless the density has a maximum there.", "The values leave out spin–orbit coupling."], "values": {"mean_charges_e": {"Ta": 1.03, "Rh": -1.07, "Au": -1.0}, "mean_basin_volumes_Å3": {"Ta": 14.3, "Rh": 17.2, "Au": 19.9}}, "structure": {"cell": {"a": 2.841, "c": 8.141}, "sites": [["Ta", "2g", 0, 0, 0.2345], ["Rh", "1c", 0.5, 0.5, 0], ["Au", "1d", 0.5, 0.5, 0.5]], "relaxed_in": "r²SCAN", "starting_structure": "a calculated one from the Alexandria database"}, "ground_state": {"method": "r²SCAN", "program": "our DFT code", "energy_above_hull_meV_per_atom": 72, "magnetic_order": "none"}, "run_times": {"this_property": ["Our DFT code, r²SCAN single point with Bader charges (4 atoms, 3,240 k-points): 28 s on 4 vCPUs (Intel Xeon)."]}}